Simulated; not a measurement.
{"formula": "ScSn3", "space_group": "Cmcm", "property": "Mössbauer parameters", "of": {"nucleus": "119Sn"}, "method": {"name": "r²SCAN", "program": "dft", "known_error": "In our tests its isomer shifts missed 27 measured ones by 0.12 mm/s on average, and its splittings were typically a quarter off, and too large for tin(II)."}, "notes": ["The parameters are for atoms at rest. Velocities are for the γ ray of 23.87 keV. The splitting has the sign of eQVzz, for the excited level's tabulated quadrupole moment Q of −132 mb (Stone, IAEA, INDC(NDS)-0833, 2021). A site's number counts its element's sites in the structure's order.", "The isomer shift is against CaSnO₃ or SnO₂, from the density at the nucleus by a straight line that is fitted to the measured shifts of 27 sites. How well it ranks similar crystals hasn't been tested.", "Spin–orbit coupling is left out, which can move the gradients at and beside Sn. In our tests it moved some heavy elements' by next to nothing, and Bi's in Bi₂Se₃ by over half.", "The remaining notes are on the crystal's structure and ground state.", "r²SCAN puts grey tin, the reference for Sn, about 0.1 eV per atom too far below white tin, the metal (against the real difference in Mehl et al., arXiv:2010.07168). So a metal's formation energy can be about 0.1 eV too high for each Sn atom, as our fit to measured intermetallics also finds, with a wide scatter. That changes its energy above the hull only where elemental Sn is a competing phase."], "structure": {"cell": {"a": 4.289, "b": 21.336, "c": 4.317}, "sites": [["Sc", "4c", 0, 0.0759, 0.25], ["Sn", "4c", 0, 0.4531, 0.25], ["Sn", "4c", 0, 0.6813, 0.25], ["Sn", "4c", 0, 0.8184, 0.25]], "relaxed_in": "r²SCAN", "starting_structure": "a calculated one from the Alexandria database"}, "values": {"sites": {"Sn1": {"isomer_shift_mm_per_s": 2.18, "quadrupole_splitting_mm_per_s": -1.44, "Vzz_1e21_V_per_m2": 16.4, "asymmetry": 0.6, "Vzz_axis": "along b"}, "Sn2": {"isomer_shift_mm_per_s": 2.21, "quadrupole_splitting_mm_per_s": -0.71, "Vzz_1e21_V_per_m2": 8.38, "asymmetry": 0.32, "Vzz_axis": "along c"}, "Sn3": {"isomer_shift_mm_per_s": 2.22, "quadrupole_splitting_mm_per_s": -0.69, "Vzz_1e21_V_per_m2": 8.32, "asymmetry": 0.12, "Vzz_axis": "along a"}}, "mean_isomer_shift_mm_per_s": 2.2}, "ground_state": {"method": "r²SCAN", "program": "dft", "energy_above_hull_meV_per_atom": 27, "magnetic_order": "none"}, "notes_on_the_results": {"notes": ["By Löwdin's projections, Sn1's valence shell holds 1.49 s and 2.88 p electrons, of which the p orbital along the axis of Vzz holds 0.80 electrons, and the two across it 1.04 each on average; Sn2's valence shell holds 1.46 s and 2.63 p electrons, of which the p orbital along the axis of Vzz holds 0.81 electrons, and the two across it 0.91 each on average; Sn3's valence shell holds 1.46 s and 2.62 p electrons, of which the p orbital along the axis of Vzz holds 0.81 electrons, and the two across it 0.91 each on average. These counts move charge from anions to cations, so they compare only between sites with like neighbours, and to about 0.03 electron. In our tests such counts followed large changes of a gradient, but not always those of about 10%. In a few test crystals an s electron was worth about +3.6 mm/s of shift, and a p electron −0.4."]}, "run_times": {"this_property": ["r²SCAN single point with electric field gradients, 2 runs (8 atoms): 10 s (900 k-points) and 15 s (2,160 k-points) on 16 vCPUs (AMD EPYC).", "r²SCAN single point (8 atoms, 480 k-points): 27 s on 4 vCPUs (AMD EPYC).", "Together these used 8.5 vCPU-minutes."]}}